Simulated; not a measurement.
{"formula": "K4Rh3IrO8", "space_group": "R-3m", "property": "relaxed structure and formation energy", "method": {"name": "r²SCAN", "program": "dft", "known_error": "On oxides and halides in our tests, it missed measured formation enthalpies by 0.07 eV per atom and volumes by 1% on average. Its competing phases and elements may have used any of our builds. Put on one zero, their energies agreed within 0.13 meV per atom in nine of ten, but about one magnetic run in fifty ended in another state."}, "notes": ["A learned potential took the relaxation's first steps, and DFT finished it. No distortion of lower symmetry was looked for, except any that an order of spins or orbitals brings, so the crystal may be unstable against one.", "The values with spin–orbit coupling rest on a further run, with no atom moved. All the others leave it out.", "The hull is built from a list of measured and predicted phases of these elements, in the same method. Most of those were relaxed by a learned potential and then loosely by DFT, which in a few left the potential's cell as it was.", "In our tests the cohesive energies of 22 transition metals missed by 0.4 eV per atom on average, and a compound carries its elements' errors in proportion.", "A label such as K1 counts that element's sites, in the structure's order.", "The formation energy is relative to bcc K, fcc Rh, fcc Ir and O₂ molecules.", "Our list of phases has no other structure of this formula, so none was compared.", "In our tests on compounds of Rh, Ir, Pd, Pt or Au with oxygen or a halogen, the gap in r²SCAN was typically 30 to 50% narrower than HSE06's, which may itself be too wide.", "With spin–orbit coupling a gap in r²SCAN is usually too narrow, so it needn't be nearer the real one than the gap without."], "caution": "Some of these results are doubtful; see the notes after them.", "values": {"formation_energy_eV_per_atom": -1.24, "energy_above_hull_meV_per_atom": 13, "cohesive_energy_eV_per_atom": 4.34, "band_gap_eV": 1.67, "density_g_per_cm3": 6.44, "volume_Å3_per_atom": 12.65, "magnetic_order": "none", "formation_energy_with_spin_orbit_eV_per_atom": -1.246, "band_gap_with_spin_orbit_eV": 1.53, "dimensions_of_bonding": 3, "is_polar": false, "nearest_neighbours_Å": {"Rh–O": 2.08, "Ir–O": 2.09, "K–O": 2.63}, "neighbours": {"K1": "6 O at 2.64 Å", "K2": "6 O (2 at 2.63 and 4 at 2.64 Å) [KO₆ octahedron, angles 75 to 105°]", "Rh": "6 O (4 at 2.08 and 2 at 2.09 Å) [RhO₆ octahedron, angles 79 to 101°]", "Ir": "6 O at 2.09 Å [IrO₆ octahedron, angles 79 to 101°]", "O1": "3 Rh at 2.09 Å and 3 K at 2.63 Å", "O2": "2 Rh at 2.08 Å, 1 Ir at 2.09 Å and 3 K at 2.64 Å"}, "shortest_distances_of_other_pairs_Å": {"K–K": 3.22, "Rh–Rh": 3.22, "Rh–Ir": 3.22, "K–Rh": 3.38, "K–Ir": 3.38}, "lowest_mixture_of_other_formulas": [{"formula": "KRhO2", "space_group": "R-3m", "share_of_atoms": 0.75, "formation_energy_eV_per_atom": -1.278, "structure_is_by_analogy": true}, {"formula": "K3Ir2O6", "space_group": "R-3", "share_of_atoms": 0.229, "formation_energy_eV_per_atom": -1.283}, {"formula": "Ir", "share_of_atoms": 0.021}], "energy_above_that_mixture_meV_per_atom": 13}, "structure": {"cell": {"a": 6.431, "c": 16.952}, "sites": [["K", "3a", 0, 0, 0], ["K", "9e", 0.5, 0, 0], ["Rh", "9d", 0.5, 0, 0.5], ["Ir", "3b", 0, 0, 0.5], ["O", "6c", 0, 0, 0.2235], ["O", "18h", 0.1672, 0.8328, 0.5558]], "relaxed_in": "r²SCAN", "before_relaxation": {"source": "a calculated one from the Alexandria database", "space_group": "R-3m", "cell": {"a": 6.543, "c": 17.093}, "sites": [["K", "3a", 0, 0, 0], ["K", "9e", 0.5, 0, 0], ["Rh", "9d", 0.5, 0, 0.5], ["Ir", "3b", 0, 0, 0.5], ["O", "6c", 0, 0, 0.2231], ["O", "18h", 0.1665, 0.8335, 0.5553]]}}, "notes_on_the_results": {"notes": ["Through its 6 O, Rh shares edges with 4 Rh and 2 Ir. Through its 6 O, Ir shares edges with 6 Rh. That count leaves out K.", "No moments survive from a start with parallel spins.", "Whether the band gap is direct is left open, since the calculated cell is nearly 4 copies of a smaller one, whose bands it folds together."]}, "run_times": {"relaxation_and_ground_state": ["The learned potential PET-MAD, first guess at the structure, which DFT may not use (16 atoms): 13 s on 4 vCPUs (AMD EPYC).", "r²SCAN single point, 3 runs (16 atoms): from 15 s (3×3×3 k-mesh) to 31 s (6×6×6 k-mesh) on 4 vCPUs (Intel Xeon), summing to 62 s.", "r²SCAN relaxation (16 atoms, 4×4×4 k-mesh, 6 steps): 13 s on 4 vCPUs (Intel Xeon).", "r²SCAN single point with band energies, 2 runs (16 atoms, 4×4×4 k-mesh): 12 s (bands at 27 k-points) and 34 s (bands at 51 k-points) on 4 vCPUs (Intel Xeon).", "r²SCAN+SOC single point with band energies, 2 runs (16 atoms, 3×3×3 k-mesh): 5 s (bands at 12 k-points) and 8 s (with a search for the band edges over many further k-points) on 16 vCPUs.", "Together these used 12 vCPU-minutes."]}}